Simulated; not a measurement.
{"formula": "PdH", "space_group": "Fm-3m", "property": "surface energy and work function", "of": {"face": "(3 3 1)", "terminations": ["H, with Pd at 0.47 Å beneath it as cut", "Pd, with H at 0.47 Å beneath it as cut"]}, "method": {"name": "r²SCAN on a slab", "program": "dft", "known_error": "In our r²SCAN tests, work functions were 0.2 eV too low on average and up to 0.7 (37 faces of 16 crystals), and five elements' mean surface energies within 21% of measurement; compounds' are untested."}, "notes": ["The surface stress is rough: in our test on one face of a metal, it went from 0.8 to 1.9 N/m with the mesh and the thickness.", "The cut breaks 49.1 Pd–Pd (2.90 Å) and 38.2 Pd–H (2.05 Å) bonds per nm², for the two new faces together.", "The slab's two sides differ, so its energy and stress are their means, and any pair of numbers is in the order of the terminations.", "The slab is bare and stoichiometric. A learned potential (PET-OMat) chose its cut and starting positions, from which r²SCAN relaxed it, with its middle held. A reconstruction may have been missed, and no other thickness was tried.", "The remaining notes are on the crystal's structure and ground state.", "A real form can lie above another if it is made at high pressure or temperature. DFT can also misrank two forms, as r²SCAN puts rutile above anatase, and hcp Co above bcc.", "The competing phase PdH in space group F-43m has its ions in tetrahedra, and isn't the usual form, which is rock salt."], "caution": "Some of these results are doubtful; see the notes after them.", "structure": {"cell": {"a": 4.101}, "sites": [["Pd", "4a", 0, 0, 0], ["H", "4b", 0.5, 0.5, 0.5]], "relaxed_in": "r²SCAN", "starting_structure": "a measured one from the Crystallography Open Database", "slab": {"atoms": 30, "thickness_A": 14.1, "surface_cell": {"a": 2.9, "b": 6.48, "gamma": 77.1}}}, "values": {"mean_surface_energy_J_per_m2": 0.9, "work_function_eV": [4.83, 5.14], "mean_tensile_surface_stress_averaged_over_directions_N_per_m": 1.0, "outer_atoms_move_out_from_slab_middle_A": [{"H": -0.27}, {"Pd": -0.22}]}, "ground_state": {"method": "r²SCAN", "program": "dft", "energy_above_hull_meV_per_atom": 51, "magnetic_order": "none"}, "notes_on_the_results": {"notes": ["Relaxing moves H atoms by up to 1.8 Å, so the values are of a face that has rearranged, and may no longer end as it was cut.", "Relaxed in a learned potential, the crystal itself gains a little by distorting, which may have lowered this surface energy by up to 0.06 J/m².", "Another cut of this face gives 0.9 J/m².", "The remaining notes are on the crystal's structure and ground state.", "The crystal lies 51 meV per atom above another structure of this formula, one from OQMD in space group F-43m."]}, "run_times": {"this_property": ["The learned potential PET-OMat, first guess at the structure, which DFT may not use (2 atoms): 7 s on 4 vCPUs (AMD EPYC).", "The learned potential PET-OMat, screening and relaxations of candidate slabs, 4 runs (at most 112 atoms): from 43 s (1 face) to 2.7 min (7 faces) on 16 vCPUs (AMD EPYC), summing to 5.4 min.", "r²SCAN relaxation in a fixed cell, 4 runs (cell with vacuum): from 15 s (16 atoms, 169 k-points, 3 steps) to 70 s (30 atoms, 78 k-points, 5 steps) on 16 vCPUs, summing to 2.3 min.", "r²SCAN single point, 5 runs: from 15 s (4 atoms, 6,555 k-points) to 2.2 min (60 atoms, 95 k-points, cell with vacuum) on 16 vCPUs, summing to 4.4 min.", "r²SCAN single point, 3 runs: from 18 s (2 atoms, 11,552 k-points) to 36 s (2 atoms, 11,970 k-points) on 4 vCPUs (Intel Xeon), summing to 75 s.", "Together these used 3.3 vCPU-hours.", "These runs were for 4 cuts of its faces together."]}}